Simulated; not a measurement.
{"formula": "Ra2GdNbO6", "space_group": "Fm-3m", "property": "relaxed structure and formation energy", "method": {"name": "r²SCAN", "program": "dft", "known_error": "On oxides and halides in our tests, it missed measured formation enthalpies by 0.07 eV per atom and volumes by 1% on average."}, "notes": ["DFT took every step of the relaxation. No distortion of lower symmetry was looked for, except any that an order of spins or orbitals brings, so the crystal may be unstable against one.", "The values with spin–orbit coupling rest on a further run, with no atom moved and the spins started along c. All the others leave it out.", "The hull is built from a list of measured and predicted phases of these elements, in the same method. Most of those were relaxed by a learned potential and then loosely by DFT, which in a few left the potential's cell as it was.", "In our tests the cohesive energies of 22 transition metals missed by 0.4 eV per atom on average, and a compound carries its elements' errors in proportion.", "The formation energy is relative to bcc Ra, ferromagnetic hcp Gd, bcc Nb and O₂ molecules.", "Nearly all the compounds of Ra from which the hull is built are copies of like elements' compounds, so a missing competing phase is likelier than usual.", "Radium has no stable isotope, so this crystal is radioactive.", "In a wide-gap oxide of Ti, V, Nb, Ta, Mo or W, the gap in r²SCAN is typically 0 to 15% below the measured edge of absorption, by our tests.", "r²SCAN can choose the wrong magnetic order, or give one to a crystal that really has none."], "caution": "Some of these results are doubtful; see the notes after them.", "structure": {"cell": {"a": 8.597}, "sites": [["Ra", "8c", 0.25, 0.25, 0.25], ["Gd", "4a", 0, 0, 0], ["Nb", "4b", 0.5, 0.5, 0.5], ["O", "24e", 0.2667, 0, 0]], "relaxed_in": "r²SCAN", "before_relaxation": {"source": "a guess, made by putting other elements into another crystal's structure, with its cell estimated from like compounds, by learned potentials and a fit to DFT's volumes", "space_group": "C2/m", "cell": {"a": 10.53, "b": 6.091, "c": 6.123, "beta": 125.27}, "sites": [["Ra", "4i", 0.2489, 0, 0.7461], ["Gd", "2a", 0, 0, 0], ["Nb", "2d", 0, 0.5, 0.5], ["O", "4i", 0.2655, 0, 0.2156], ["O", "8j", 0.0265, 0.2637, 0.2927]]}}, "values": {"formation_energy_eV_per_atom": -3.286, "energy_above_hull_meV_per_atom": 0, "cohesive_energy_eV_per_atom": 6.33, "band_gap_eV": 3.33, "gap_is_direct": false, "least_direct_gap_eV": 3.42, "density_g_per_cm3": 8.34, "volume_Å3_per_atom": 15.88, "magnetic_order": "ferromagnetic", "kind_of_order_is_decided_in_this_method": false, "net_moment_μB_per_formula_unit": 7.0, "formation_energy_with_spin_orbit_eV_per_atom": -3.284, "band_gap_with_spin_orbit_eV": 3.27, "dimensions_of_bonding": 3, "is_polar": false, "nearest_neighbours_Å": {"Nb–O": 2.01, "Gd–O": 2.29, "Ra–O": 3.04}, "neighbours": {"Ra": "12 O at 3.04 Å [RaO₁₂ cuboctahedron]", "Gd": "6 O at 2.29 Å [GdO₆ octahedron]", "Nb": "6 O at 2.01 Å [NbO₆ octahedron]", "O": "1 Nb at 2.01 Å, 1 Gd at 2.29 Å and 4 Ra at 3.04 Å"}, "shortest_distances_of_other_pairs_Å": {"Ra–Gd": 3.72, "Ra–Nb": 3.72}, "lowest_mixture_of_other_formulas": [{"formula": "Ra4Nb2O9", "space_group": "P6_3/m", "share_of_atoms": 0.75, "formation_energy_eV_per_atom": -3.05, "structure_is_by_analogy": true}, {"formula": "Gd2O3", "space_group": "Ia-3", "share_of_atoms": 0.25, "formation_energy_eV_per_atom": -3.722, "structure_is_from": "the Materials Project"}], "energy_above_that_mixture_meV_per_atom": -68}, "notes_on_the_results": {"notes": ["The lowest orders that were compared lie within 1 meV per magnetic atom of each other, so in this method the crystal would order only below about 10 K, if at all, unless other pairs of spins couple more strongly.", "The crystal's relaxation began in space group C2/m with 10 atoms in the primitive cell, and ended within 0.03 Å of the higher symmetry of space group Fm-3m.", "Through its 12 O, Ra shares faces with 6 Ra, 4 Gd and 4 Nb, and corners with 12 Ra. Through its 6 O, Gd shares faces with 8 Ra, and corners with 6 Nb. Through its 6 O, Nb shares faces with 8 Ra, and corners with 6 Gd.", "No other structure of this formula was found to lie lower.", "The relaxed crystal is itself among the listed phases, one built by analogy with a form of Ba₂GdNbO₆.", "The magnetic order is undecided, since the lowest states are too close to rank with confidence.", "The gap depends on the order: in r²SCAN and on the same k-points, another state, with opposed spins and no net moment, has a gap that is 0.11 eV wider.", "The band gap is indirect, from a point near k = (0.1, 0.03, 0) to X. Both edges of the gap belong to the majority spin. The least direct gap within one spin lies at a point near k = (0.13, 0, 0). Here k is in the reciprocal axes of the conventional cell."]}, "run_times": {"relaxation_and_ground_state": ["r²SCAN single point, 4 runs (spin-polarised): from 27 s (10 atoms, 48 k-points, light settings) to 46 s (10 atoms, 4×4×4 k-mesh) on 4 vCPUs (Intel Xeon), summing to 2.2 min.", "r²SCAN single point (20 atoms, 24 k-points, spin-polarised, light settings): 11 s on 16 vCPUs (Intel Xeon).", "r²SCAN relaxation, 5 runs (spin-polarised): from 38 s (10 atoms, 4×4×4 k-mesh, 5 steps) to 3.4 min (20 atoms, 36 k-points, 9 steps) on 16 vCPUs (Intel Xeon), summing to 7.1 min.", "r²SCAN single point with band energies, 3 runs (10 atoms, 6×6×6 k-mesh, spin-polarised): from 26 s (bands at 24 k-points) to 76 s (bands at 134 k-points) on 16 vCPUs (Intel Xeon), summing to 2.2 min.", "r²SCAN single point with band energies (10 atoms, 48 k-points, bands at 17 k-points, spin-polarised): 36 s on 4 vCPUs (Intel Xeon).", "r²SCAN+SOC single point with band energies (10 atoms, 48 k-points, bands at 17 k-points): 75 s on 16 vCPUs (Intel Xeon).", "Together these used 3.1 vCPU-hours."]}}